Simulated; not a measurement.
{"formula": "LaScCu3", "space_group": "Cmcm", "property": "orbital make-up of the electronic states", "method": {"name": "r²SCAN, with Löwdin's projections of the states", "program": "our DFT code", "known_error": "In our tests on 61 crystals, our DFT code and VASP agreed within 0.05 eV on a centre and 1 point on a share nine times in ten, but another choice of orbitals often changes a share by 10 to 60% of itself, and typically moves a centre by 0.1 eV, or by 0.3 for an early metal's d and 0.7 for a metal's p."}, "notes": ["Our DFT code projects the states on free atoms' orbitals, made orthogonal by Löwdin's method, and our own script averages over energy, so counts and shares are approximate.", "A shell's centre is the mean energy of the middle 80% of its filled states, over all its element's atoms, and its marks are the means around their 10% and 90% points. Its count includes its share of the bonds, so a formally empty shell has one too.", "Energies are from the Fermi level, and states are counted down to −12 eV, or −17 for La 5d and Sc 3d. A shell may have gaps between its marks, so its centre is a mean and needn't be a level. Weight in a distant band can pull a mark far out, and the centre too.", "Densities of states are of both spins, and are converged to about 5%, except beside narrow peaks and in dips. Those at the Fermi level are averaged over about 0.1 eV, so beside a steep edge they take in its tail.", "The rest of the states lies in shells that aren't named, such as most elements' outer s, or in no orbital, as between the atoms. Most metals' empty p shells aren't projected on, so their neighbours' counts and shares take in part of that weight.", "The d shells of La and Sc are wide enough to take in part of the neighbours' states, so their weight in the filled states and at the Fermi level can be too high.", "The f shell of La is empty in the free atom, so its count is mixed in from other states, and its weight in the filled states and at the Fermi level depends much on the projection."], "values": {"filled_shells": {"La 5d": {"electrons_per_atom": 2.5, "centre_eV": -2.34, "lower_mark_eV": -4.8, "upper_mark_eV": -0.2}, "La 4f": {"electrons_per_atom": 0.2, "centre_eV": -1.92, "lower_mark_eV": -3.9, "upper_mark_eV": -0.2}, "Sc 3d": {"electrons_per_atom": 1.8, "centre_eV": -1.64, "lower_mark_eV": -4.0, "upper_mark_eV": -0.1}, "Cu 3d": {"electrons_per_atom": 9.7, "centre_eV": -3.29, "lower_mark_eV": -4.0, "upper_mark_eV": -2.6}}, "states_at_the_fermi_level_per_eV_per_atom": 0.82, "mean_states_per_eV_per_atom_in_ranges_from_the_fermi_level": {"−1.5 to 0 eV": 0.51, "−0.3 to 0 eV": 0.72, "0 to 0.3 eV": 0.85, "0 to 1.5 eV": 0.96}, "shares_at_the_fermi_level_percent": {"Sc 3d": 38, "La 5d": 27, "Cu 3d": 6, "La 4f": 3, "the rest": 27}, "states_at_the_fermi_level_per_eV_per_atom_of_its_element": {"La 5d": 1.09, "La 4f": 0.13, "Sc 3d": 1.53, "Cu 3d": 0.082}}, "structure": {"cell": {"a": 3.658, "b": 25.139, "c": 4.215}, "sites": [["La", "4c", 0, 0.0768, 0.25], ["Sc", "4c", 0, 0.7907, 0.25], ["Cu", "4c", 0, 0.3722, 0.25], ["Cu", "4c", 0, 0.4736, 0.25], ["Cu", "4c", 0, 0.6821, 0.25]], "relaxed_in": "r²SCAN", "starting_structure": "a calculated one from the Alexandria database"}, "ground_state": {"method": "r²SCAN", "program": "our DFT code", "energy_above_hull_meV_per_atom": 49, "magnetic_order": "none"}, "notes_on_the_results": {"notes": ["Within 1.5 eV of the Fermi level the density of states, per eV and atom and averaged over about 0.1 eV, is highest (1.22) at +0.80 eV. Within 1.5 eV of the Fermi level it is lowest (0.28) at −1.20 eV."]}, "run_times": {"this_property": ["Our DFT code, r²SCAN single point with density of states (10 atoms, 900 k-points, 5,184-point k-mesh for the density of states): 76 s on 16 vCPUs (AMD EPYC)."]}}